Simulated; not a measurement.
{"formula": "TlCuS2", "space_group": "I-42d", "property": "orbital make-up of the electronic states", "method": {"name": "r²SCAN, with Löwdin's projections of the states", "program": "our DFT code", "known_error": "In our tests on 61 crystals, our DFT code and VASP agreed within 0.05 eV on a centre and 1 point on a share nine times in ten, but another choice of orbitals often changes a share by 10 to 60% of itself, and typically moves a centre by 0.1 eV, or by 0.3 for an early metal's d and 0.7 for a metal's p."}, "notes": ["Our DFT code projects the states on free atoms' orbitals, made orthogonal by Löwdin's method, and our own script averages over energy, so counts and shares are approximate.", "A shell's centre is the mean energy of the middle 80% of its filled states, over all its element's atoms, and its marks are the means around their 10% and 90% points. Its count includes its share of the bonds, so a formally empty shell has one too.", "Energies are from the Fermi level, and states are counted down to −12 eV, or −17 for Tl 6s, Tl 6p and S 3p. A shell may have gaps between its marks, so its centre is a mean and needn't be a level. Weight in a distant band can pull a mark far out, and the centre too.", "Densities of states are of both spins, and are converged to about 5%, except beside narrow peaks and in dips. Those at the Fermi level are averaged over about 0.1 eV, so beside a steep edge they take in its tail.", "The rest of the states lies in shells that aren't named, such as most elements' outer s, or in no orbital, as between the atoms. Most metals' empty p shells aren't projected on, so their neighbours' counts and shares take in part of that weight.", "These states are calculated without spin–orbit coupling, which would split Tl 6p.", "The remaining notes are on the crystal's structure and ground state.", "r²SCAN puts Cu's and Ag's filled d levels too high, so such a compound's gap is typically 0.6 to 1.1 eV too narrow, and can close."], "structure": {"cell": {"a": 5.626, "c": 11.261}, "sites": [["Tl", "4a", 0, 0, 0], ["Cu", "4b", 0, 0, 0.5], ["S", "8d", 0.2966, 0.25, 0.125]], "relaxed_in": "r²SCAN", "starting_structure": "a measured one from the Crystallography Open Database"}, "values": {"filled_shells": {"Tl 6s": {"electrons_per_atom": 1.3, "centre_eV": -6.9, "lower_mark_eV": -11.6, "upper_mark_eV": -2.5}, "Tl 6p": {"electrons_per_atom": 1.4, "centre_eV": null, "lower_mark_eV": null, "upper_mark_eV": -1.7}, "Cu 3d": {"electrons_per_atom": 9.7, "centre_eV": -2.14, "lower_mark_eV": -4.1, "upper_mark_eV": -0.9}, "S 3p": {"electrons_per_atom": 4.7, "centre_eV": -3.84, "lower_mark_eV": -6.4, "upper_mark_eV": -1.1}}, "states_at_the_fermi_level_per_eV_per_atom": 0.017, "mean_states_per_eV_per_atom_in_ranges_from_the_fermi_level": {"−1.5 to 0 eV": 0.69, "−0.3 to 0 eV": 0.17, "0 to 0.3 eV": 0.011, "0 to 1.5 eV": 0.33}, "shares_at_the_fermi_level_percent": {"S 3p": 52, "Cu 3d": 44, "Tl 6p": 1, "the rest": 3}, "states_at_the_fermi_level_per_eV_per_atom_of_its_element": {"Tl 6s": 0.0, "Tl 6p": 0.001, "Cu 3d": 0.03, "S 3p": 0.018}}, "ground_state": {"method": "r²SCAN", "program": "our DFT code", "energy_above_hull_meV_per_atom": 1, "magnetic_order": "none"}, "notes_on_the_results": {"notes": ["Part of Tl 6p lies far down, among the s bands, which pull its lower mark down to −14.3 eV, and can pull its centre too, which comes out at −6.30 eV, so neither is given as a value.", "Within 1.5 eV of the Fermi level the density of states, per eV and atom and averaged over about 0.1 eV, is highest (1.33) at the lower end of that range. Within 1.5 eV of the Fermi level it is lowest (0.010) at +0.10 eV."]}, "run_times": {"this_property": ["Our DFT code, r²SCAN single point with density of states (8 atoms, 7×7×7 k-mesh, 13×13×13 k-mesh for the density of states): 22 s on 16 vCPUs (AMD EPYC)."]}}